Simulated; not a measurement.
{"material": "amorphous Sb₄₁Te₅₉", "nominal_atomic_percent": {"Sb": 41.0, "Te": 59.0}, "how_its_cells_were_made": "A learned potential (a NEP) cooled 6 melts of about 100 atoms (starting temperature 1200 K) at 2.1 K/ps, under 0.3 GPa, and another, PET-MAD, annealed them. VASP, in r²SCAN+rVV10 without spin, then relaxed each glass's atoms and volume at 0 K. The melts were cooled under a load, which was chosen to bring six trial glasses near their measured densities. So fast a quench leaves more disorder than a real glass has, and the composition may really crystallise or unmix.", "remarks": ["Some of these results are doubtful; see the notes after them."], "cell": "Number 3 of 5. One cell's values scatter about the glass's.", "atoms_in_the_cell": {"Sb": 42, "Te": 60}, "structure": {"method": "A learned potential's quench, last relaxed in r²SCAN+rVV10 by our DFT code.", "cubic_cell_side_angstrom": 15.32, "positions_angstrom": {"Sb": [[1.67, 6.13, 9.04], [9.01, 6.76, 1.76], [5.51, 9.77, 1.43], [12.11, 6.1, 9.45], [4.57, 12.25, 2.72], [7.71, 4.82, 7.32], [13.56, 14.86, 12.1], [10.74, 2.53, 12.24], [3.7, 5.78, 1.74], [1.72, 10.46, 8.93], [7.64, 1.64, 9.65], [1.96, 3.19, 3.99], [15.11, 8.99, 12.15], [10.02, 6.47, 13.02], [7.08, 3.64, 14.8], [9.16, 13.26, 8.12], [13.27, 5.35, 5.24], [4.86, 3.19, 10.15], [1.15, 10.44, 4.76], [4.08, 3.06, 6.04], [8.42, 1.61, 3.57], [4.56, 11.04, 11.84], [6.13, 7.81, 5.36], [11.95, 1.76, 8.5], [0.27, 1.81, 5.98], [10.46, 12.99, 14.48], [14.65, 5.53, 1.55], [8.19, 11.14, 10.62], [12.84, 13.46, 6.25], [10.36, 7.83, 5.58], [10.35, 10.79, 5.43], [12.84, 8.97, 13.96], [4.8, 1.24, 12.36], [5.61, 8.19, 9.36], [6.82, 14.71, 0.67], [4.02, 5.69, 13.02], [10.41, 13.46, 3.29], [1.16, 11.07, 13.95], [10.03, 4.06, 3.5], [13.73, 11.61, 1.92], [3.57, 13.54, 6.7], [1.14, 14.7, 3.23]], "Te": [[4.27, 5.54, 7.4], [7.81, 9.16, 3.43], [6.75, 5.2, 4.46], [10.46, 15.08, 6.25], [1.43, 8.49, 6.87], [14.82, 9.18, 0.66], [3.68, 15.18, 4.39], [10.43, 4.39, 6.28], [7.56, 1.21, 13.16], [2.2, 12.54, 11.55], [13.29, 2.62, 10.9], [0.75, 0.38, 13.16], [6.07, 14.59, 9.36], [12.65, 6.14, 14.1], [11.58, 7.39, 2.95], [7.38, 12.12, 14.76], [6.37, 5.19, 11.48], [2.39, 1.56, 7.84], [8.03, 7.89, 7.67], [0.82, 12.72, 6.5], [11.07, 8.25, 10.92], [9.92, 0.38, 1.52], [9.49, 4.47, 9.83], [9.23, 8.52, 14.82], [1.55, 6.19, 15.19], [0.79, 5.76, 4.13], [4.03, 14.16, 15.25], [13.97, 15.08, 8.33], [2.25, 4.13, 11.03], [3.67, 8.29, 3.07], [14.71, 6.3, 11.02], [2.51, 0.81, 1.15], [10.63, 11.22, 1.46], [4.02, 3.13, 14.31], [5.83, 6.54, 0.03], [10.18, 0.34, 10.37], [13.45, 12.62, 14.07], [14.29, 2.79, 0.98], [12.77, 7.9, 7.16], [7.79, 11.62, 6.31], [2.77, 8.33, 10.73], [12.64, 2.84, 3.82], [7.43, 1.85, 6.89], [13.13, 14.41, 3.43], [5.2, 10.97, 8.89], [7.08, 13.46, 3.23], [7.03, 8.8, 11.78], [12.0, 0.73, 14.08], [13.63, 10.15, 4.45], [10.59, 11.45, 12.12], [6.71, 13.18, 12.05], [3.5, 9.59, 14.43], [14.57, 4.0, 7.45], [6.23, 2.4, 1.96], [4.28, 11.11, 5.3], [14.33, 10.5, 9.97], [9.86, 4.21, 0.09], [0.19, 2.97, 13.74], [1.33, 12.18, 1.98], [11.29, 11.3, 8.08]]}}, "density": {"method": "The volume that VASP's r²SCAN+rVV10 gave after the learned potential's quench.", "known_error": "It was about 4% under the measured density in 32 chalcogenide glasses and films.", "g_per_cm3": 5.9}, "thermal_conductivity": {"method": "Calculated by the harmonic theory of Allen and Feldman, in r²SCAN+rVV10 without spin, by our plane-wave PAW DFT code. That relaxed the cell's atoms again at its volume, to 0.003 eV/Å, and found its force constants by perturbation theory, at 300 eV and Γ. They were interpolated to 4×4×4 wavevectors. The long-ranged forces of the Born charges are left out in this cell, where the filled and empty levels at that k-point, which may be a defect's, lie within 0.5 eV, and the levels there are smeared by 0.05 eV. A mode's diffusivity sums its couplings to the others by the heat flux, and we gave that sum's delta function a Gaussian's standard deviation of 0.25 meV, which is four spacings of the lower half of the modes. The modes have Bose–Einstein statistics, and the structure is frozen at every temperature. Anharmonicity, the long free paths of sound waves, any electrons' heat and a film's interfaces are left out.", "known_error": "It usually reads low, and it failed its check on changes. For about 35 chalcogenide glasses and films at room temperature, it gave a median of about 0.75 of the measured value, and 0.6 to 1.15 for eight in ten. Most bulk selenides read about 0.7, as did Ge₂Sb₂Te₅, the best-measured film, while one laboratory's films and two Te-rich glasses mostly read high. It followed the changes among bulk Ge–Ga–Se glasses, but among like tellurides it did worse than assuming none. Other temperatures are unchecked, and many such glasses soften or crystallise below 600 K.", "cautions": ["Some of these results are doubtful; see the notes after them."], "at_300_k_w_per_m_k": 0.169, "along_x_y_and_z_at_300_k_w_per_m_k": [0.193, 0.141, 0.174], "by_temperature_w_per_m_k": {"100 K": 0.158, "150 K": 0.165, "200 K": 0.167, "250 K": 0.169, "300 K": 0.169, "400 K": 0.17, "500 K": 0.17, "600 K": 0.17}, "notes_on_the_results": {"cautions": ["In this cell, some interpolated modes away from Γ are imaginary, and are left out."]}}, "notes_on_the_results": {"remarks": ["5 of the 6 melts showed Bragg peaks at first, and ended amorphous only when cooled again, faster.", "1 of the 6 melts ended with crystallites or stacked layers, and is left out."]}, "run_times": ["r²SCAN+rVV10 relaxation, perturbation theory and Allen–Feldman sums in our DFT code (102 atoms): 4,480 s on 16 vCPUs (AMD EPYC)."]}